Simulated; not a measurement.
{"formula": "Ba4Ag3Zn", "space_group": "Pmm2", "property": "electric field gradients and quadrupole couplings", "method": {"name": "r²SCAN", "program": "dft", "known_error": "In our tests on 74 crystals, 83 quadrupole couplings of various elements lay typically 10% from the measured ones, and within 25% four times in five, though small ones can be far off."}, "notes": ["The gradients are for atoms at rest. Vzz is the tensor's principal value of largest size. A coupling is the size of eQVzz/h, for the isotope's tabulated quadrupole moment Q (Stone, IAEA, INDC(NDS)-0833, 2021). A site's number counts its element's sites in the structure's order."], "caution": "Some of these results are doubtful; see the notes after them.", "values": {"sites": {"Ba1": {"Vzz_1e21_V_per_m2": 3.31, "asymmetry": 0.25, "isotope": "137Ba", "quadrupole_coupling_size_MHz": 18.9, "highest_NQR_line_MHz": 9.55}, "Ba2": {"Vzz_1e21_V_per_m2": 2.53, "asymmetry": 0.95, "isotope": "137Ba", "quadrupole_coupling_size_MHz": 14.4, "highest_NQR_line_MHz": 8.23}, "Ba3": {"Vzz_1e21_V_per_m2": 3.48, "asymmetry": 0.28, "isotope": "137Ba", "quadrupole_coupling_size_MHz": 19.8, "highest_NQR_line_MHz": 10.0}, "Ba4": {"Vzz_1e21_V_per_m2": 3.37, "asymmetry": 0.38, "isotope": "137Ba", "quadrupole_coupling_size_MHz": 19.3, "highest_NQR_line_MHz": 9.85}, "Ag1": {"Vzz_1e21_V_per_m2": -5.02, "asymmetry": 0.94}, "Ag2": {"Vzz_1e21_V_per_m2": 4.75, "asymmetry": 0.76}, "Ag3": {"Vzz_1e21_V_per_m2": -7.96, "asymmetry": 0.89}, "Zn": {"Vzz_1e21_V_per_m2": 2.93, "asymmetry": 0.91, "Vzz_axis": "along a", "isotope": "67Zn", "quadrupole_coupling_size_MHz": 8.66, "highest_NQR_line_MHz": 2.32}}}, "structure": {"cell": {"a": 4.704, "b": 4.95, "c": 12.474}, "sites": [["Ba", "1a", 0, 0, 0], ["Ba", "1b", 0, 0.5, 0.2781], ["Ba", "1c", 0.5, 0, 0.501], ["Ba", "1d", 0.5, 0.5, 0.7776], ["Ag", "1a", 0, 0, 0.7034], ["Ag", "1b", 0, 0.5, 0.5743], ["Ag", "1c", 0.5, 0, 0.1959], ["Zn", "1d", 0.5, 0.5, 0.0805]], "relaxed_in": "r²SCAN", "starting_structure": "a calculated one from the Alexandria database"}, "ground_state": {"method": "r²SCAN", "program": "dft", "energy_above_hull_meV_per_atom": 12, "magnetic_order": "none"}, "notes_on_the_results": {"notes": ["At Ba1, Ba2, Ba3, Ba4, Ag1, Ag2 and Ag3, a coarser mesh of k-points may change the gradient by up to a quarter, or by 0.04 × 10²¹ V/m² where it is small.", "Where the asymmetry is near 1, Vzz's sign and axis say little."]}, "run_times": {"this_property": ["r²SCAN single point with electric field gradients, 2 runs (8 atoms): 24 s (640 k-points) and 65 s (1,430 k-points) on 16 vCPUs (AMD EPYC)."]}}